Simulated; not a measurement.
{"material": "amorphous Ca₀.₉Si₀.₁O₁.₁ on 4H-SiC", "family": "amorphous insulators on GaN and silicon carbide", "design": {"channel": "4H-SiC", "host": "Ca", "guest": "Si", "share": 0.1, "nitrogen": 0}, "what": "one cell of amorphous Ca₀.₉Si₀.₁O₁.₁", "formula": "Ca48O58Si5", "method": "Quenched from the melt with the learned potential PET-MAD, which also gave the vibrations, and relaxed with its cell in r²SCAN (our DFT code). The gap with vibrations is from one snapshot, so its difference from the gap at rest is noisy. A gap is at Γ. It passes over one filled level for every 20 anions, and up to as many empty ones that are spread over fewer than ten atoms. Our DFT code is version 0.2.0, and VASP is version 6.6.1, in our patched build r10. PET-MAD gives forces in two ways, as the gradient of its energy and by a quicker direct prediction, which needn't agree with it. This cell was quenched with the gradient, and the glasses in the method's own check against measurements with the direct forces. The optical permittivity is from r²SCAN in VASP.", "check_against_measurements": {"summary": "Barriers for holes were compared with 18 photoemission values from three groups, mostly of simple oxides on GaN. A change of insulator within one group's values was 0.63 eV off, against 1.03 eV for predicting no change, but among the metal oxides alone it was hardly better than predicting no change. Barriers for electrons failed the same check (1.6 eV off, no better than no change), and oxynitrides, the interface's own dipole and the other properties are unchecked.", "properties": {"barrier for holes": {"bar": "missed, with an error in a change of 0.63 eV, where 0.5 was allowed and predicting no change gives 1.03", "least_change_taken_as_resolved": "0.65 eV"}}, "failed": {"barrier for electrons": "an error in a change of 1.63 eV, against a bar of 0.50 and 1.60 for predicting no change"}}, "known_limit": "Against 12 measured cases on GaN and SiC, ten of this method's conduction edges were within about 0.8 eV, as often high as low. MgO's was about 3 eV too low, and that of an oxide of Al and Ti 1.5 eV too high. So a change in the barrier for electrons between insulators was no better than predicting none.", "caveats": ["By our own rule, a cell is partly crystallised if its cations' strongest Bragg peak is over half a perfect crystal's. Glassy ones have 0.15 to 0.4 of it, and some lie between.", "The hybrid's gaps of these glasses can miss those of real films by about 2 eV either way. Silica's is 9.9 eV against a measured 8.9 (Afanas'ev and Stesmans, 2000), and MgO's barriers on GaN are 2.3 eV for holes and 0.1 for electrons, against a measured 1.2 and 2.8 (Supardan and colleagues, 2019)."], "quench_ps": 13.8, "partly_crystallised": false, "density_g_cm3": 2.92, "optical_permittivity_zz": 3.187, "gap_ev": {"r2scan": 3.292, "hse06": 4.285, "dielectric_dependent_pbe0": 5.569, "dielectric_dependent_pbe0_with_vibrations": 5.39}, "cations": {"Ca": {"anions_around": 5.375, "median_bond_angstrom": 2.351}, "Si": {"anions_around": 4.0, "median_bond_angstrom": 1.642}}, "largest_force_left_ev_angstrom": 0.033, "structure_from_learned_potential": {"lattice_angstrom": [[11.966, 0.0, 0.0], [0.0, 11.966, 0.0], [0.0, 0.0, 11.966]], "sites_fractional": [["O", 0.2694, 0.1029, 0.3517], ["Ca", 0.4673, 0.167, 0.7066], ["O", 0.3831, 0.7738, 0.0664], ["O", 0.6597, 0.5341, 0.5258], ["Ca", 0.5126, 0.8883, 0.8429], ["O", 0.3484, 0.3946, 0.1985], ["Ca", 0.6953, 0.9985, 0.5891], ["O", 0.2942, 0.2144, 0.0538], ["O", 0.8615, 0.6779, 0.6032], ["Ca", 0.0758, 0.4239, 0.5799], ["O", 0.7636, 0.6907, 0.0841], ["Ca", 0.8792, 0.5388, 0.1259], ["O", 0.0424, 0.5462, 0.0191], ["Ca", 0.0372, 0.8893, 0.3735], ["O", 0.7808, 0.2778, 0.5163], ["O", 0.6716, 0.5086, 0.7731], ["O", 0.6432, 0.6557, 0.2998], ["Ca", 0.6834, 0.3406, 0.8644], ["Ca", 0.3245, 0.5003, 0.5385], ["O", 0.0505, 0.2712, 0.9439], ["Ca", 0.2667, 0.3964, 0.7832], ["Ca", 0.5487, 0.9601, 0.3218], ["Ca", 0.6976, 0.093, 0.8435], ["Ca", 0.5528, 0.688, 0.4556], ["Ca", 0.0012, 0.0608, 0.5717], ["Si", 0.3023, 0.4681, 0.2992], ["O", 0.6433, 0.755, 0.8701], ["O", 0.98, 0.0803, 0.3865], ["Ca", 0.0103, 0.222, 0.7608], ["Ca", 0.3789, 0.2001, 0.2287], ["O", 0.3083, 0.7766, 0.6005], ["O", 0.9327, 0.4536, 0.4709], ["Ca", 0.7915, 0.5592, 0.3898], ["O", 0.4691, 0.6272, 0.6303], ["O", 0.6625, 0.0641, 0.4177], ["Ca", 0.5607, 0.4843, 0.2491], ["O", 0.0785, 0.0506, 0.7825], ["Ca", 0.8087, 0.765, 0.2492], ["O", 0.1843, 0.8201, 0.2917], ["Ca", 0.7123, 0.3257, 0.1224], ["O", 0.9466, 0.8905, 0.1971], ["Ca", 0.1656, 0.1143, 0.9552], ["Ca", 0.4265, 0.3627, 0.0272], ["O", 0.2444, 0.3891, 0.3964], ["O", 0.8302, 0.1253, 0.6782], ["Si", 0.7779, 0.2474, 0.6466], ["O", 0.4035, 0.54, 0.3644], ["Ca", 0.3203, 0.9012, 0.1928], ["Ca", 0.141, 0.5987, 0.8627], ["O", 0.5763, 0.0158, 0.725], ["O", 0.7539, 0.1976, 0.9858], ["O", 0.215, 0.561, 0.2479], ["O", 0.6078, 0.9905, 0.9668], ["Ca", 0.1604, 0.39, 0.0782], ["Ca", 0.5626, 0.7458, 0.1596], ["O", 0.8623, 0.8283, 0.4266], ["Si", 0.824, 0.799, 0.5543], ["O", 0.5061, 0.2521, 0.8913], ["O", 0.1217, 0.7785, 0.7962], ["O", 0.0946, 0.2379, 0.5936], ["O", 0.1222, 0.9131, 0.544], ["O", 0.0506, 0.0651, 0.1057], ["Ca", 0.7427, 0.8559, 0.0022], ["Ca", 0.9239, 0.2047, 0.0753], ["Ca", 0.2644, 0.2194, 0.514], ["O", 0.3773, 0.3458, 0.6342], ["Ca", 0.4122, 0.6216, 0.9654], ["Ca", 0.8197, 0.016, 0.3141], ["Ca", 0.6851, 0.588, 0.9524], ["O", 0.0301, 0.3218, 0.2178], ["O", 0.4276, 0.8244, 0.3528], ["O", 0.5543, 0.2779, 0.2091], ["Si", 0.3593, 0.6865, 0.6898], ["O", 0.6841, 0.9069, 0.1994], ["O", 0.081, 0.4513, 0.7617], ["Ca", 0.2545, 0.8342, 0.9302], ["Ca", 0.1151, 0.7307, 0.6105], ["Ca", 0.1072, 0.1516, 0.2719], ["Ca", 0.6521, 0.6807, 0.7009], ["O", 0.9504, 0.6329, 0.2683], ["O", 0.8493, 0.3345, 0.7289], ["O", 0.8694, 0.8989, 0.637], ["Ca", 0.2311, 0.9657, 0.7089], ["O", 0.4596, 0.0381, 0.1736], ["O", 0.1151, 0.8619, 0.0514], ["O", 0.1607, 0.5893, 0.4939], ["O", 0.7941, 0.4371, 0.9927], ["O", 0.2907, 0.4796, 0.9456], ["O", 0.7917, 0.1806, 0.2294], ["Ca", 0.8982, 0.2976, 0.3581], ["Ca", 0.9772, 0.8978, 0.8035], ["Ca", 0.6471, 0.0848, 0.1211], ["Ca", 0.2972, 0.9498, 0.4663], ["O", 0.3367, 0.0732, 0.6018], ["O", 0.6844, 0.8046, 0.555], ["O", 0.2732, 0.5815, 0.7107], ["O", 0.3859, 0.7417, 0.811], ["O", 0.5398, 0.5291, 0.0635], ["O", 0.6477, 0.2564, 0.6902], ["Ca", 0.281, 0.6999, 0.382], ["Ca", 0.0979, 0.7008, 0.1639], ["O", 0.7542, 0.4196, 0.2761], ["Si", 0.0049, 0.9368, 0.0833], ["Ca", 0.952, 0.4246, 0.8944], ["Ca", 0.4356, 0.0972, 0.9859], ["Ca", 0.0631, 0.5082, 0.3485], ["Ca", 0.556, 0.4368, 0.6443], ["Ca", 0.6608, 0.2412, 0.3661], ["Ca", 0.8172, 0.493, 0.6227], ["O", 0.9147, 0.9371, 0.9795], ["O", 0.3196, 0.9973, 0.8822]]}, "structure_after_r2scan": {"lattice_angstrom": [[11.932, 0.002, -0.203], [0.002, 11.875, 0.1], [-0.203, 0.1, 12.012]], "sites_fractional": [["O", 0.2634, 0.1068, 0.3561], ["Ca", 0.4789, 0.1726, 0.7029], ["O", 0.3808, 0.7619, 0.0603], ["O", 0.6615, 0.5391, 0.5211], ["Ca", 0.5073, 0.9052, 0.8442], ["O", 0.3659, 0.3952, 0.2222], ["Ca", 0.7033, 0.0116, 0.5844], ["O", 0.2856, 0.2193, 0.062], ["O", 0.8869, 0.6908, 0.6052], ["Ca", 0.0548, 0.4134, 0.5915], ["O", 0.7744, 0.6841, 0.0834], ["Ca", 0.8989, 0.5296, 0.1182], ["O", 0.0459, 0.5453, 0.008], ["Ca", 0.0433, 0.9023, 0.3654], ["O", 0.7789, 0.2387, 0.5125], ["O", 0.682, 0.5207, 0.7718], ["O", 0.6346, 0.6606, 0.2951], ["Ca", 0.6663, 0.339, 0.867], ["Ca", 0.3073, 0.4969, 0.5513], ["O", 0.0418, 0.2678, 0.9483], ["Ca", 0.3036, 0.3807, 0.7983], ["Ca", 0.5563, 0.9331, 0.3127], ["Ca", 0.7324, 0.0736, 0.8539], ["Ca", 0.5506, 0.6891, 0.4567], ["Ca", 0.0006, 0.0622, 0.5672], ["Si", 0.2999, 0.4666, 0.3111], ["O", 0.6206, 0.7504, 0.8919], ["O", 0.9786, 0.0894, 0.3794], ["Ca", 0.0216, 0.2202, 0.7621], ["Ca", 0.3764, 0.1878, 0.2298], ["O", 0.2974, 0.7573, 0.5877], ["O", 0.9178, 0.4462, 0.4661], ["Ca", 0.7815, 0.5471, 0.3798], ["O", 0.4819, 0.644, 0.6365], ["O", 0.6564, 0.0522, 0.4046], ["Ca", 0.5453, 0.4911, 0.2567], ["O", 0.0874, 0.0471, 0.7884], ["Ca", 0.8125, 0.7587, 0.2505], ["O", 0.1799, 0.8163, 0.2857], ["Ca", 0.7037, 0.3318, 0.1238], ["O", 0.9434, 0.8858, 0.1874], ["Ca", 0.161, 0.1102, 0.9646], ["Ca", 0.426, 0.3683, 0.0441], ["O", 0.2354, 0.3848, 0.3999], ["O", 0.8399, 0.1337, 0.6999], ["Si", 0.7873, 0.2511, 0.6462], ["O", 0.3949, 0.5416, 0.3847], ["Ca", 0.3262, 0.8837, 0.1934], ["Ca", 0.1556, 0.5864, 0.8573], ["O", 0.5962, 0.0219, 0.7271], ["O", 0.7381, 0.2021, 0.9823], ["O", 0.2111, 0.5564, 0.2523], ["O", 0.6072, 0.9955, 0.9677], ["Ca", 0.1581, 0.3916, 0.0718], ["Ca", 0.5715, 0.7278, 0.1315], ["O", 0.8689, 0.8393, 0.4264], ["Si", 0.833, 0.8079, 0.5542], ["O", 0.4728, 0.2809, 0.8758], ["O", 0.1247, 0.7726, 0.7916], ["O", 0.0938, 0.2304, 0.5896], ["O", 0.1258, 0.9193, 0.5389], ["O", 0.0404, 0.0711, 0.1107], ["Ca", 0.7404, 0.8566, 0.0117], ["Ca", 0.913, 0.2151, 0.0731], ["Ca", 0.2635, 0.2185, 0.5164], ["O", 0.3864, 0.3418, 0.6287], ["Ca", 0.4219, 0.6243, 0.9434], ["Ca", 0.8179, 0.0136, 0.3095], ["Ca", 0.6941, 0.5826, 0.9537], ["O", 0.0129, 0.336, 0.2142], ["O", 0.4177, 0.8238, 0.3659], ["O", 0.5443, 0.2539, 0.1694], ["Si", 0.3643, 0.6904, 0.6883], ["O", 0.6906, 0.9007, 0.1907], ["O", 0.1037, 0.4296, 0.7696], ["Ca", 0.253, 0.8353, 0.9297], ["Ca", 0.0983, 0.7352, 0.6059], ["Ca", 0.1051, 0.1661, 0.2699], ["Ca", 0.6469, 0.7007, 0.7145], ["O", 0.9501, 0.6263, 0.2658], ["O", 0.8723, 0.3481, 0.7014], ["O", 0.8753, 0.9103, 0.6367], ["Ca", 0.2357, 0.9665, 0.7106], ["O", 0.4534, 0.0244, 0.1753], ["O", 0.1036, 0.8739, 0.0351], ["O", 0.1437, 0.5796, 0.5085], ["O", 0.8016, 0.4285, 0.9923], ["O", 0.2952, 0.4819, 0.9564], ["O", 0.7849, 0.1816, 0.2272], ["Ca", 0.8914, 0.2853, 0.3633], ["Ca", 0.9853, 0.8962, 0.8095], ["Ca", 0.6417, 0.0853, 0.1222], ["Ca", 0.3043, 0.9525, 0.4673], ["O", 0.346, 0.0713, 0.6073], ["O", 0.6942, 0.8068, 0.5568], ["O", 0.3056, 0.5726, 0.7305], ["O", 0.3811, 0.7664, 0.7987], ["O", 0.547, 0.5297, 0.0631], ["O", 0.6593, 0.2745, 0.6897], ["Ca", 0.2716, 0.6995, 0.3948], ["Ca", 0.0941, 0.7033, 0.1618], ["O", 0.7145, 0.4038, 0.2917], ["Si", 0.9954, 0.9449, 0.0777], ["Ca", 0.9529, 0.4235, 0.8829], ["Ca", 0.4351, 0.1121, 0.9894], ["Ca", 0.0592, 0.5001, 0.3545], ["Ca", 0.5583, 0.4489, 0.6406], ["Ca", 0.6509, 0.2316, 0.3577], ["Ca", 0.8149, 0.5152, 0.6235], ["O", 0.9002, 0.9551, 0.9729], ["O", 0.3249, 0.0024, 0.8886]]}, "run_times": ["r²SCAN and HSE06 on the channel's crystal in our DFT code (8 atoms): 8 s on 16 vCPUs (Intel Xeon).", "melt and quench of the insulator on the channel with PET-MAD, 10 runs (285 atoms): 1,334 to 2,200 s each on 16 vCPUs (AMD EPYC).", "r²SCAN relaxation of the stack in our DFT code, 10 runs (381 atoms): 243 to 805 s each on 16 vCPUs (Intel Xeon).", "melt, quench and vibrations of the glass with PET-MAD, on its energy's gradient, 6 runs (111 atoms): 3,617 to 3,742 s each on 4 vCPUs (AMD EPYC).", "r²SCAN relaxation of the glass in our DFT code, 6 runs (111 atoms): 150 to 473 s each on 16 vCPUs (AMD EPYC).", "levels of the glass in our DFT code, once with HSE06 and twice with dielectric-dependent PBE0, 6 runs (111 atoms): 240 to 709 s each on 16 vCPUs (AMD EPYC, Intel Xeon)."]}